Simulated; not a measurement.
{"formula": "C14H8N4S2", "space_group": "P2_1/c", "property": "spin–orbit splittings at the band edges", "method": {"name": "r²SCAN with spin–orbit coupling", "program": "dft", "known_error": "In our tests on 11 semiconductors with no atom heavier than tellurium, r²SCAN's split-off energies were typically 5% under the measured ones (in Carrier and Wei, arXiv:cond-mat/0403409), while its gaps are usually too narrow, and its spin splittings have had only one test against measurement (Sakano et al., arXiv:1205.3005)."}, "notes": ["The bands, and so the gap, were made self-consistent with spin–orbit coupling, with no atom moved.", "The crystal has an inversion, which with time reversal keeps every level twofold, so no band's spins are split.", "Coordinates of k are in the reciprocal axes of the conventional cell."], "caution": "The crystal's structure or ground state is in some doubt; see the notes after the results.", "values": {"r²SCAN_gap_without_the_coupling_eV": 1.8, "r²SCAN_gap_with_the_coupling_eV": 1.8, "valence_top_at": "zone-boundary point k = (0.5, 0, 0)", "conduction_bottom_at": "near k = (0.49, 0, −0.67)", "valence_spin_splitting_meV": 0, "valence_spin_splitting_coefficient_α_eV_Å": 0, "conduction_spin_splitting_meV": 0, "conduction_spin_splitting_coefficient_α_eV_Å": 0}, "structure": {"cell": {"a": 4.328, "b": 10.899, "c": 12.965, "beta": 105.19}, "sites": [["C", "4e", 0.0356, 0.0614, 0.0136], ["C", "4e", 0.1365, 0.5462, 0.2047], ["C", "4e", 0.1426, 0.3344, 0.2431], ["C", "4e", 0.2342, 0.583, 0.8949], ["C", "4e", 0.2846, 0.0508, 0.7703], ["C", "4e", 0.3051, 0.0784, 0.1002], ["C", "4e", 0.4385, 0.5322, 0.6405], ["H", "4e", 0.2301, 0.6388, 0.2191], ["H", "4e", 0.2379, 0.2466, 0.7898], ["H", "4e", 0.4078, 0.1663, 0.1293], ["H", "4e", 0.4444, 0.5965, 0.9616], ["N", "4e", 0.1132, 0.6824, 0.8388], ["N", "4e", 0.121, 0.0312, 0.3767], ["S", "4e", 0.2339, 0.6572, 0.5693]], "relaxed_in": "r²SCAN+rVV10", "starting_structure": "a measured one from the Crystallography Open Database"}, "ground_state": {"method": "r²SCAN+rVV10", "program": "dft", "energy_above_hull_meV_per_atom": 262, "magnetic_order": "none"}, "notes_on_the_results": {"notes": ["Without the coupling, neither edge is a threefold level that lies clear of the other bands, so no split-off energy is given.", "The remaining notes are on the crystal's structure and ground state.", "In our tests on crystals of molecules, so narrow a gap in r²SCAN+rVV10 was typically 25 to 40% narrower than HSE06's, which may itself be too narrow."]}, "run_times": {"this_property": ["r²SCAN single point, 2 runs (56 atoms): 8 s (20 k-points) and 19 s (84 k-points) on 16 vCPUs (AMD EPYC).", "r²SCAN single point with band energies, 4 runs (56 atoms, 20 k-points): from 7 s (bands at 6 k-points) to 17 s (bands at 53 k-points) on 16 vCPUs (AMD EPYC), summing to 44 s.", "r²SCAN+SOC single point with band energies (56 atoms, 20 k-points, with a search for the band edges over many further k-points): 41 s on 16 vCPUs (AMD EPYC).", "Together these used 30 vCPU-minutes."]}}